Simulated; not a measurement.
{"formula": "YNi2RuGa4", "space_group": "R-3m", "property": "plasma frequency and Fermi velocity", "method": {"name": "r²SCAN", "program": "The DFT code and BoltzTraP2 26.3.1", "known_error": "In our tests on 28 metals, its plasma frequencies missed the measured ones by 13% in the median and were mostly too high, most of all in the magnets Fe and FeSn, at 1.7 and 2.6 times the measured."}, "notes": ["BoltzTraP2 interpolated the bands from 198 irreducible k-points. The sums over the Fermi surface are at 300 K, without spin–orbit coupling. The plasma frequency is Drude's, unscreened. All electrons are taken to have one mean free path λ, which isn't calculated. Correlations that make electrons heavier are left out."], "values": {"plasma_frequency_eV": 4.0, "rms_fermi_velocity_1e5_m_per_s": 4.8, "resistivity_times_mean_free_path_1e-16_ohm_m2": 15.6, "lowest_plasma_frequency_eV": 2.3, "highest_plasma_frequency_eV": 4.62, "resistivity_times_mean_free_path_along_best_axis_1e-16_ohm_m2": 11.8, "resistivity_times_mean_free_path_along_worst_axis_1e-16_ohm_m2": 44.4}, "structure": {"cell": {"a": 4.056, "c": 26.279}, "sites": [["Y", "3a", 0, 0, 0], ["Ni", "6c", 0, 0, 0.2321], ["Ru", "3b", 0, 0, 0.5], ["Ga", "6c", 0, 0, 0.13], ["Ga", "6c", 0, 0, 0.4028]], "relaxed_in": "r²SCAN", "starting_structure": "a calculated one from the Alexandria database"}, "ground_state": {"method": "r²SCAN", "program": "dft", "energy_above_hull_meV_per_atom": 77, "magnetic_order": "none"}, "notes_on_the_results": {"notes": ["The plasma frequency is 4.62 eV in the ab plane and 2.30 along c, with a root mean square of 4.00. On their own k-mesh, these sums have 0.41 states per eV and atom at the Fermi level.", "The resistivity times λ is 11.8 × 10⁻¹⁶ Ω m² in the ab plane and 44.4 along c, with a harmonic mean of 15.6."]}, "run_times": {"this_property": ["r²SCAN single point with band energies (8 atoms, 432 k-points, bands at 80 k-points): 10 s on 4 vCPUs (Intel Xeon).", "r²SCAN single point with band energies, 2 runs (8 atoms, 432 k-points): 6 s (bands at 320 k-points) and 8 s (bands at 198 k-points) on 16 vCPUs.", "BoltzTraP2, band interpolation and Boltzmann transport, 2 runs (8 atoms, 5 bands): 3 s (80 irreducible k-points) and 4 s (198 irreducible k-points) on 4 vCPUs (AMD EPYC).", "Together these used 4.9 vCPU-minutes."]}}